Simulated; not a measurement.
{"formula": "PmLuSe3", "space_group": "Cmcm", "property": "relaxed structure and formation energy", "method": {"name": "r²SCAN+rVV10", "program": "our DFT code"}, "notes": ["A learned potential took the relaxation's first steps, and DFT finished it. No distortion of lower symmetry was looked for, except any that an order of spins or orbitals brings, so the crystal may be unstable against one.", "The hull is built from a list of measured and predicted phases of these elements, in the same method. Most of those were relaxed by a learned potential and then loosely by DFT, which in a few left the potential's cell as it was.", "The density takes Pm's mass number as 145.", "A label such as Se1 counts that element's sites, in the structure's order.", "The formation energy is relative to double hcp Pm, hcp Lu (ferromagnetic in r²SCAN+rVV10, unlike the real metal; the moments lower that metal by about 25 meV per Lu atom) and trigonal Se.", "Pm is calculated as trivalent, with its 4f electrons held in the core, so their moment and levels are left out. Its PAW file is pslibrary's, regenerated with an added f projector that was set by agreement with VASP.", "Holding 4f in the core leaves false steps in formation energy from one lanthanide to the next. The energy above the hull mostly cancels these steps. A frozen 4f shell overstates the lanthanides' contraction. In our r²SCAN tests against measured cells, insulators' volumes were typically 2% too large with Pr or Nd and 1 to 2% too small with Dy to Tm, against 0.5% too large with Y, La or Lu.", "Promethium has no stable isotope, so this crystal is radioactive."], "caution": "Some of these results are doubtful; see the notes after them.", "values": {"formation_energy_eV_per_atom": -2.171, "energy_above_hull_meV_per_atom": 0, "band_gap_eV": 0.7, "gap_is_direct": false, "least_direct_gap_eV": 1.15, "density_g_per_cm3": 7.26, "volume_Å3_per_atom": 25.47, "magnetic_order_without_4f_moments": "none", "dimensions_of_bonding": 3, "is_polar": false, "nearest_neighbours_Å": {"Lu–Se": 2.71, "Pm–Se": 2.89}, "neighbours": {"Pm": "8 Se (2 at 2.89, 4 at 3.05 and 2 at 3.38 Å)", "Lu": "6 Se (2 at 2.71 and 4 at 2.80 Å) [LuSe₆ octahedron, angles 86 to 94°]", "Se1": "2 Lu at 2.71 Å and 2 Pm at 2.89 Å", "Se2": "2 Lu at 2.80 Å and 3 Pm (2 at 3.05 and 1 at 3.38 Å)"}, "shortest_distances_of_other_pairs_Å": {"Pm–Pm": 3.98, "Lu–Lu": 3.98}, "lowest_mixture_of_other_formulas": [{"formula": "Pm3LuSe6", "space_group": "Pnnm", "share_of_atoms": 0.667, "formation_energy_eV_per_atom": -2.202, "structure_is_by_analogy": true}, {"formula": "Lu2Se3", "space_group": "Fddd", "share_of_atoms": 0.333, "formation_energy_eV_per_atom": -2.095, "structure_is_from": "the Materials Project"}], "energy_above_that_mixture_meV_per_atom": -5}, "structure": {"cell": {"a": 3.978, "b": 12.975, "c": 9.867}, "sites": [["Pm", "4c", 0, 0.2515, 0.25], ["Lu", "4a", 0, 0, 0], ["Se", "4c", 0, 0.9131, 0.25], ["Se", "8f", 0, 0.3562, 0.5632]], "relaxed_in": "r²SCAN+rVV10", "before_relaxation": {"source": "a guess, made by putting other elements into another crystal's structure, and relaxing or resizing it with learned potentials", "space_group": "Cmcm", "cell": {"a": 3.994, "b": 13.028, "c": 9.939}, "sites": [["Pm", "4c", 0, 0.2515, 0.25], ["Lu", "4a", 0, 0, 0], ["Se", "4c", 0, 0.9128, 0.25], ["Se", "8f", 0, 0.356, 0.5628]]}}, "notes_on_the_results": {"notes": ["With a gap as narrow as this crystal's, r²SCAN+rVV10 can put the wrong valley lowest, as it does in Ge.", "Through its 8 Se, Pm shares faces with 2 Pm, edges with 4 Pm and 6 Lu, and corners with 4 Lu. Through its 6 Se, Lu shares edges with 6 Pm and 2 Lu, and corners with 4 Pm and 2 Lu (Lu–Se–Lu 131°).", "Learned potentials relaxed some other structures of this formula and put them higher, and DFT didn't calculate them, so one may still be lower. The nearest is in space group P2_1/m, and is estimated to lie about 10 meV per atom higher.", "The relaxed crystal is itself among the listed phases, one built by analogy with a form of NdLuSe₃.", "No moments survive from a start with parallel spins.", "The band gap is indirect, from Γ to the zone-boundary point k = (0, 1, 0). The least direct gap lies at a point near k = (0, 0.67, 0). Here k is in the reciprocal axes of the conventional cell.", "At its size, the gap in r²SCAN+rVV10 is typically 20 to 40% too narrow, by our tests, and can be under half the real one."], "on_the_method": {"known_error": "On compounds with a large volume per atom in our tests, it missed measured formation enthalpies by 0.06 eV per atom and volumes by 1.7% on average. Its competing phases and elements may have used any of our builds. Put on one zero, their energies agreed within 0.13 meV per atom in nine of ten, but about one magnetic run in fifty ended in another state."}}, "run_times": {"relaxation_and_ground_state": ["The learned potential PET-OMat, first guess at the structure, which DFT may not use (10 atoms): 9 s on 4 vCPUs (Intel Xeon).", "Our DFT code, r²SCAN+rVV10 single point, 3 runs (10 atoms): from 27 s (48 k-points, spin-polarised) to 43 s (192 k-points) on 4 vCPUs (Intel Xeon), summing to 1.8 min.", "Our DFT code, r²SCAN+rVV10 relaxation (10 atoms, 96 k-points, 5 steps): 19 s on 16 vCPUs (Intel Xeon).", "Our DFT code, r²SCAN+rVV10 single point with band energies (10 atoms, 96 k-points, bands at 99 k-points): 17 s on 16 vCPUs (Intel Xeon).", "Our DFT code, r²SCAN+rVV10 single point with band energies (10 atoms, 96 k-points, bands at 15 k-points): 32 s on 4 vCPUs (Intel Xeon).", "Together these used 20 vCPU-minutes."]}}